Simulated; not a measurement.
{"property": "adsorption energy", "adsorbate": "BuSH", "adsorbate_name": "butanethiol", "adsorbate_formula": "C4H10S", "surface": "bare RuAl(110)", "series": ["Adsorption of H2S and the thiols, RSH, on bare RuAl(110), changing the group R", "Adsorption of BuSH on bare silicides and aluminides, changing the compound"], "definition": "The energy of the slab with one adsorbate, less those of the relaxed clean slab and the free adsorbate, so that a negative one means binding. It has no zero-point, thermal or spin–orbit term.", "method": "Plane-wave PAW DFT, with a dipole correction and Gaussian smearing of 0.2 eV, extrapolated to none. r²SCAN+rVV10 relaxed the slabs at a cutoff of 570 eV with a shifted 2×2 mesh, and their energies are single points with a Γ-centred 3×3 mesh. rev-vdW-DF2 and vdW-DF2 each relaxed the lowest structure and its references again, with no search of its own (so a looser form may be lower in it) and with the slab scaled to its own lattice, at 510 eV (570 for vdW-DF2). The free adsorbate is in a box, at Γ with 0.01 eV of smearing, relaxed from a conformer that the learned potential OrbMol chose. The DFT code's cutoffs are the middle of a smooth edge, and its single points have its search for lower electronic states. The slab's runs have no spin, though r²SCAN+rVV10 would lower the clean one's free energy at this smearing by 0.04 eV by making it magnetic, which is probably an artefact.", "slab": "The slab was cut from the bulk crystal, with 4 atomic layers. The lowest 2 are held at the bulk's places. Its cell has 32 Ru and 32 Al, and one adsorbate on one side, which is 1.00 per nm².", "search": "The learned potential PET-MAD with D3 and another learned potential proposed poses from 240 starts and 48 further moves. DFT took a few steps in 13 trials, and went on to relax 6. The search was for the whole molecule, and didn't look for its reactions, whose products may lie much lower. Starts were put in contact, so a barrier may lie between the gas and a structure here.", "known_errors": "Against 16 measured energies of NH₃ and small organic molecules on Cu, Ag, Au and Pt, r²SCAN+rVV10 failed our check. It missed them by 0.22 eV on average (31% of their mean), always binding too strongly, and changes between like cases by 0.22 eV (42%). The other methods' errors in the energies were 11% in rev-vdW-DF2, 34% in vdW-DF2 and 55% in RPBE (4 cases). Against the RPA on its own structures, on Cu, Ru, Mo and TiN, r²SCAN+rVV10 bound molecules more strongly by 0.42 eV on average (44%, in 38 cases), and atoms and radicals by 0.45 eV (12%, in 17). rev-vdW-DF2 did so by 21% and 13%. In 70 random cases, two searches that were at least as thorough as this one differed by over 0.05 eV in five (by up to 1.2 eV, or about 50%), and in a sixth only one of them found a minimum with the molecule whole. So a lower structure is missed in a few per cent or more. In 25 cases, 1.3 to 2 times the area moved the energy by 0.02 eV on average (1%), and 0.19 at most. On ten metallic faces two more held layers moved CO's and O's energies by 0.06 eV on average (2%), and by 0.13 at most.", "adsorption_energy_eV": {"r²SCAN+rVV10": -2.01, "rev-vdW-DF2": -1.75, "vdW-DF2": -0.88}, "agreement": "The 3 functionals agree on the sign. They span 1.13 eV, or 56% of r²SCAN+rVV10's value.", "lower_product_from_another_start": {"about": "So in r²SCAN+rVV10 the whole adsorbate is at best metastable. The barrier to this wasn't calculated and may be high, and other products may lie lower.", "binding": "It is split into C4H9S (bonded to the surface's Ru) and H (bonded to the surface's Ru). Within the adsorbate 1 S–H bond opened.", "energy_from_the_same_zero_eV": {"r²SCAN+rVV10": -3.36, "rev-vdW-DF2": -3.03, "vdW-DF2": -1.97}}, "log10_of_the_desorption_rate_per_s": {"about": "Only an estimate, which takes the binding energy for the barrier. Its prefactor of 1e16 per second is assumed, and could be off by two or three powers of ten. Each 0.1 eV of error in the energy is about another, and r²SCAN+rVV10 mostly binds too strongly, so the true rate is probably higher, and may lie outside the range. A reaction may come first.", "150 °C": {"r²SCAN+rVV10": -8, "range_over_the_functionals": [-8, 6]}, "300 °C": {"r²SCAN+rVV10": -2, "range_over_the_functionals": [-2, 8]}}, "in_r²SCAN+rVV10": {"geometry": {"about": "A bond here is a distance within 0.4 Å of the sum of two covalent radii, or 0.3 Å with H.", "binding": "Its S is bonded to 2 Ru of the surface.", "bonds_to_the_surface": {"adsorbate S (which had bonds to 1 C and 1 H) to surface Ru": {"ang": [2.29, 2.3], "bond_index_ICOBI": [0.43, 0.42]}}, "height_of_its_lowest_S_over_the_outermost_Al_and_Ru_ang": 1.9, "its_most_changed_bonds_free_and_adsorbed_ang": {"S–C": [[1.82, 1.85]], "C–H": [[1.092, 1.116], [1.094, 1.097], [1.092, 1.09], [1.096, 1.094]], "S–H": [[1.343, 1.362]]}, "angles_free_and_adsorbed_deg": {"at its bonded S": [[96.6], [95.4]]}, "largest_move_in_the_slab_but_for_H_ang": {"Ru": 0.15}, "shortest_distance_to_its_periodic_images_ang": 5.01}, "parts_of_the_energy_eV": {"straining_the_slab": 0.23, "straining_the_adsorbate": 0.13, "between_its_periodic_images_without_the_slab": 0.0, "joining_the_two_in_those_shapes": -2.37}, "rVV10's_term_within_the_whole_eV": -0.51, "bader_charges_e": {"net_on_the_adsorbate's_atoms": -0.1, "at_its_closest_bonds_before_and_after": {"adsorbate S (which had bonds to 1 C and 1 H)": [0.0, -0.12], "surface Ru": [-1.84, -1.59]}}, "dipole_of_the_free_adsorbate_debye": 1.87, "work_function_clean_and_covered_eV": [4.82, 3.66], "d_band_centre_of_the_clean_site_from_the_fermi_level_eV": {"Ru": -0.92}, "structure": {"about": "In Å, from the slab's nearest atom, with z along the outward normal.", "cell_ang": [[11.907, 0.0, 0.0], [-5.954, 8.42, 0.0], [0.0, 0.0, 27.0]], "adsorbate": ["C -0.20 0.05 3.12", "C 0.11 -1.05 4.13", "C -0.02 -2.46 3.57", "C -1.43 -2.78 3.09", "S -1.48 -4.16 1.86", "H 0.40 -0.11 2.19", "H -1.25 0.10 2.85", "H 0.09 1.04 3.49", "H -0.54 -0.92 5.01", "H 1.14 -0.93 4.49", "H 0.66 -2.56 2.72", "H 0.30 -3.20 4.31", "H -1.87 -1.95 2.54", "H -2.11 -3.06 3.90", "H -1.43 -5.16 2.78"], "nearest_atoms_of_the_slab": ["Ru 0.00 0.00 0.00", "Ru -0.04 -4.22 0.08", "Ru -2.96 -4.23 0.10", "Al -1.50 -2.06 -0.17", "Al 1.47 -2.13 -0.06", "Al -1.49 -6.39 -0.13", "Al 1.51 2.08 -0.05", "Ru -3.00 0.01 -0.08", "Ru 2.99 -0.05 -0.06", "Al -1.49 2.12 -0.05", "Al -4.45 -2.12 -0.04"]}}, "as_the_other_functionals_relaxed_it": {"rev-vdW-DF2": {"lattice_longer_by_percent": 0.5, "bond_from_its_S_to_Ru_ang": 2.32}, "vdW-DF2": {"lattice_longer_by_percent": 2.7, "bond_from_its_S_to_Ru_ang": 2.45}}, "orbital_levels_from_the_vacuum_eV": {"about": "An empty level within 1.2 eV of the vacuum is left out.", "r²SCAN+rVV10": {"free_adsorbate": {"highest_filled": -5.72}}}, "runs_below": "They are those on the slab with its adsorbate, and any that ran out of memory. The references' had like inputs, and are left out with their warnings. The first steps were stopped after six on purpose, which the DFT code can call a failure.", "run_times": ["relaxations with a learned potential, and not DFT (79 atoms): 41 s on one shared H100.", "search for poses with the learned potential PET-MAD-S 1.6.0 and D3 (79 atoms): 753 s on 16 vCPUs (Intel Xeon).", "r²SCAN+rVV10 first steps from several poses in the DFT code, 4 runs (79 atoms): 402 to 622 s each on 8 vCPUs (AMD EPYC, Intel Xeon).", "r²SCAN+rVV10 relaxation, 5 runs (79 atoms): 118 to 697 s each on 8 vCPUs (AMD EPYC, Intel Xeon).", "r²SCAN+rVV10 single point, 4 runs (79 atoms): 376 to 560 s each on 8 vCPUs (AMD EPYC, Intel Xeon).", "rev-vdW-DF2 relaxation, 2 runs (79 atoms): 109 to 407 s each on 8 vCPUs (AMD EPYC, Intel Xeon).", "rev-vdW-DF2 single point, 2 runs (79 atoms): 80 to 109 s each on 8 vCPUs (AMD EPYC).", "vdW-DF2 relaxation, 2 runs (79 atoms): 589 to 1,503 s each on 8 vCPUs (AMD EPYC, Intel Xeon).", "vdW-DF2 single point, 2 runs (79 atoms): 152 to 212 s each on 8 vCPUs (Intel Xeon)."]}